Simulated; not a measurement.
{"formula": "Cu3HfTe4", "space_group": "P-43m", "property": "plasma frequency and Fermi velocity", "method": {"name": "r²SCAN+rVV10", "program": "The DFT code and BoltzTraP2 26.3.1", "known_error": "In our tests on 28 metals, its plasma frequencies missed the measured ones by 13% in the median and were mostly too high, most of all in the magnets Fe and FeSn, at 1.7 and 2.6 times the measured."}, "notes": ["BoltzTraP2 interpolated the bands from 56 irreducible k-points. The sums over the Fermi surface are at 300 K, without spin–orbit coupling. The plasma frequency is Drude's, unscreened. All electrons are taken to have one mean free path λ, which isn't calculated. Correlations that make electrons heavier are left out."], "values": {"plasma_frequency_eV": 2.57, "rms_fermi_velocity_1e5_m_per_s": 3.16, "resistivity_times_mean_free_path_1e-16_ohm_m2": 24.4}, "structure": {"cell": {"a": 5.915}, "sites": [["Cu", "3c", 0, 0.5, 0.5], ["Hf", "1b", 0.5, 0.5, 0.5], ["Te", "4e", 0.2333, 0.2333, 0.2333]], "relaxed_in": "r²SCAN+rVV10", "starting_structure": "a calculated one from the Alexandria database"}, "ground_state": {"method": "r²SCAN+rVV10", "program": "dft", "energy_above_hull_meV_per_atom": 50, "magnetic_order": "none"}, "notes_on_the_results": {"notes": ["On their own k-mesh, these sums have 0.65 states per eV and atom at the Fermi level."]}, "run_times": {"this_property": ["r²SCAN+rVV10 single point with band energies, 2 runs (8 atoms, 256 k-points): 15 s (bands at 28 k-points) and 22 s (bands at 56 k-points) on 4 vCPUs (AMD EPYC).", "r²SCAN+rVV10 single point with band energies (8 atoms, 256 k-points, bands at 320 k-points): 28 s on 16 vCPUs (AMD EPYC).", "BoltzTraP2, band interpolation and Boltzmann transport, 2 runs (8 atoms, 3 bands): 3 s (28 irreducible k-points) and 3 s (56 irreducible k-points) on 4 vCPUs (AMD EPYC).", "Together these used 10 vCPU-minutes."]}}